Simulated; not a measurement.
{"formula": "Mg2SbN3", "space_group": "Cmc2_1", "property": "point defect", "of": {"defect": "Sb on N's site", "site": ["N", "8b", 0.1606, 0.1745, 0.3893]}, "method": {"name": "HSE06 supercell at one k-point, with the atoms held where r²SCAN left them after a search in PBEsol, and corrected for its size", "program": "VASP 6.6.1, with our DFT code for the band gap and the permittivities, and pydefect 0.10.1 for the correction", "known_error": "This sort of defect wasn't checked systematically, but donors' levels deeper than 0.1 eV were 0.3 eV from measured ones on average, and anion vacancies' 0.5 eV."}, "notes": ["No charge more positive than +4 was calculated, though it may reach one, so a level may be missing. An electron that might trap itself beside it wasn't sought. Only the nearest neighbours are listed, so longer bonds may be left out.", "The remaining notes are on the crystal's structure and ground state.", "The gap in r²SCAN is typically 20 to 30% too narrow, by our tests."], "caution": "Some of these results are doubtful; see the notes after them.", "structure": {"cell": {"a": 10.257, "b": 5.897, "c": 5.357}, "sites": [["Mg", "8b", 0.1703, 0.1622, 0], ["Sb", "4a", 0, 0.3244, 0.4942], ["N", "4a", 0, 0.347, 0.8752], ["N", "8b", 0.1606, 0.1745, 0.3893]], "relaxed_in": "r²SCAN", "starting_structure": "a calculated one from the Materials Project"}, "values": {"host_band_gap_eV": 2.7, "stable_charges": [4, 3, 2, 1, 0], "further_charges_may_be_stable": true, "transition_levels": [{"charges": "+4/+3", "above_valence_band_eV": 0.37, "below_conduction_band_eV": 2.33}, {"charges": "+3/+2", "above_valence_band_eV": 0.63, "below_conduction_band_eV": 2.07}, {"charges": "+2/+1", "above_valence_band_eV": 1.28, "below_conduction_band_eV": 1.42}, {"charges": "+1/0", "above_valence_band_eV": 1.43, "below_conduction_band_eV": 1.28}]}, "ground_state": {"method": "r²SCAN", "program": "our DFT code", "energy_above_hull_meV_per_atom": 0, "magnetic_order": "none"}, "notes_on_the_results": {"notes": ["Charges from +4 to −2 were calculated, in a supercell of 72 atoms whose images lie 10.3 Å apart. There, at one mean-value k-point, away from Γ, VASP relaxed 26 defect structures with PBEsol, and then, with r²SCAN, the best at each charge that the defect held. A relaxation stops, often at its first step in the second functional, once it is predicted to gain under 4 meV more in the first or 8 meV in the second, and that gain is counted. One that runs out of steps may have up to 50 meV left. The size correction (after Kumagai and Oba) uses a static permittivity of 8.1 to 10.4 by axis. Of two sites it is on the one that is lowest at a charge of 0, by 0.34 eV in PBEsol. Its other charges were started only there, and on another site its levels may differ.", "VASP then ran HSE06 on five of the defect's structures and on the perfect cell, with the atoms held. Those are the states that were stable in r²SCAN or might become so, and the hybrid hasn't tested any other charge. The valence-band top is the perfect cell's highest level, moved by r²SCAN's step from its k-point to the true top, and the gap of 2.7 eV is HSE06's by our DFT code. These values leave out spin–orbit coupling, which hardly changes the ground state's gap.", "As the Fermi level rises through the gap, the defect's charge goes from +4 to +3, then +2, then +1, then 0. (+4/+3) lies 0.37 eV above the valence-band top and 2.33 eV below the conduction-band bottom. (+3/+2) lies 0.63 eV above the valence-band top and 2.07 eV below the conduction-band bottom. (+2/+1) lies 1.28 eV above the valence-band top and 1.42 eV below the conduction-band bottom. (+1/0) lies 1.43 eV above the valence-band top and 1.28 eV below the conduction-band bottom. No negative state was found to be stable in the gap.", "Counting from the valence-band top, the study from r²SCAN's energies, in the same gap, has (+4/+3) at 0.46 eV; (+3/+2) at 0.79 eV; (+2/+1) at 1.23 eV; (+1/0) at 1.57 eV.", "At a charge of 0, it has 1 Sb at 2.55 Å and 3 Mg at 2.56 to 2.61 Å, where N had 1 Sb at 1.95 Å and 3 Mg at 2.08 Å, and lies 0.5 Å off the site, and one Mg atom has moved 0.9 Å away from the defect's site. At a charge of +1, with one unpaired electron and 70% of the atoms' spin on one Sb and one N, it has 3 Mg at 2.57 to 2.69 Å, 1 Sb at 2.59 Å and 1 N at 3.06 Å, where N had 1 Sb at 1.95 Å and 3 Mg at 2.08 Å, and lies 0.5 Å off the site, and one Mg atom has moved 0.9 Å away from the defect's site. At a charge of +2, it has 1 N at 2.18 Å and 1 Mg at 2.55 Å, where N had 1 Sb at 1.95 Å and 3 Mg at 2.08 Å (of which 2 Mg are now 2.71 to 2.74 Å away and 1 Sb is now 2.72 Å away), and lies 0.8 Å off the site, and 2 Mg atoms have moved 0.8 to 1.0 Å away from the defect's site. At a charge of +3, with one unpaired electron and 45% of the atoms' spin on one Sb, it has 2 N at 2.10 to 2.25 Å, where N had 1 Sb at 1.95 Å and 3 Mg at 2.08 Å (of which 3 Mg are now 2.66 to 2.83 Å away and 1 Sb is now 3.10 Å away), and lies 1.3 Å off the site, and 2 Mg atoms have moved 0.9 to 1.2 Å away from the defect's site. At a charge of +4, it has 2 N at 2.08 to 2.20 Å, where N had 1 Sb at 1.95 Å and 3 Mg at 2.08 Å (of which 3 Mg are now 2.73 to 2.83 Å away and 1 Sb is now 3.26 Å away), and lies 1.4 Å off the site, and 2 Mg atoms have moved 1.0 to 1.1 Å away from the defect's site.", "The charge +1 is stable by only 0.07 eV, which is within this method's error, so it may not be stable at all. HSE06 often makes so wide a gap too narrow, by a few tenths of an eV or, in the widest, by over 2 eV, so levels may lie further from one edge or both than is given, and one just inside the true gap may be missed.", "The remaining notes are on the crystal's structure and ground state.", "An estimate puts this formula's other structure higher. It rests on a stored DFT result in our DFT code's r²SCAN+rVV10, shifted by a fit to the scale of our DFT code's r²SCAN. Only the shift depends on a structure that a learned potential relaxed."]}, "run_times": {"this_property": ["Our DFT code, r²SCAN single point (12 atoms, 72 k-points): 8 s on 4 vCPUs (AMD EPYC).", "Our DFT code, HSE06 single point with band energies (12 atoms, 64 k-points, bands at 2 k-points): 38 s on 16 vCPUs (AMD EPYC).", "Our DFT code, r²SCAN single point with band energies (12 atoms, 150 k-points, bands at 4 k-points): 11 s on 4 vCPUs (AMD EPYC).", "Our DFT code, r²SCAN DFPT Γ-point phonons, permittivity and Born charges with their ground state (12 atoms, 96 k-points, further k-points of its own for the field's response): 3.0 min on 4 vCPUs (Intel Xeon Platinum 8488C).", "pydefect, finite-size charge corrections, 32 runs: 1 to 4 s each on 4 vCPUs (AMD EPYC), summing to 77 s.", "Its runs, timed or not, include those on the perfect crystal, and the semilocal search for the defect's structures."]}}